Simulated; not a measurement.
{"material": "amorphous SrTiO₃", "defect": "holes trapped by the film itself, singly and as a closed-shell pair", "method": "These results are calculated by density functional theory, in the hybrid HSE06 unless a key names another functional. The film is modelled by 6 periodic cells, with no surface, which were chosen from 8 for a low energy and a wide gap. First the learned potential PET-MAD-S 1.6 quenched them from the melt at about 60 K/ps, with springs to keep hot anions from pairing. r²SCAN then aged each by keeping whichever of over 100 local disturbances lowered it, and r²SCAN+rVV10 relaxed it to zero stress. Plain r²SCAN then relaxed its atoms once more. Each site is one cell, with the deepest trap that was found in it at each charge. A pair can lie elsewhere than a single carrier, or switch several bonds, so U needn't be one trap's. Our plane-wave PAW DFT code relaxed each charge at fixed volume and spin, first in r²SCAN (500 eV) from distorted starts and from the neighbouring charges' structures, and then in HSE06 (450 eV) from the best of those, at Γ. Spin–orbit coupling and zero-point motion are left out. Charged cells have Kumagai and Oba's correction, and vertical levels that of Gake et al., both in our own code, with the film's dielectric constants from perturbation theory in r²SCAN, at Γ in one to three of its cells.", "known_error": "In our tests, mostly on vacancies, H and main-group guests in oxides and nitrides, a site's thermodynamic level in HSE06 moved by 0.05 eV in VASP at the same structures (root mean square), by 0.2 in a cell four times as large, and by 0.2 with 60% more starts, which moved a mean of six sites by 0.1. Most hardly moved, and a few by 1 eV or more. Those starts moved HSE06's vertical levels by 0.4 eV, and formation energies in both HSE06 and r²SCAN by 0.2, apart from two sites in Si₃N₄. Where we compared them, HSE06's gaps of such cells lay from about 1.5 eV under measured ones (SiO₂ and AlN) to about 1 over (Nb₂O₅), so whether a level near an edge is in a real film's gap isn't settled.", "check_against_measurements": "In HSE06, eleven vertical levels in amorphous oxides were 0.9 eV from measured absorption, photoemission and detrapping energies (root mean square), which misses our bar of 0.6, though an absorption also has the attraction that these leave out. The error in a change was 1.2 eV, against 2.1 for predicting none. HSE06's thermodynamic levels in two silicate glasses failed against redox potentials in melts: under 80% of pairs were in order, and changes were worse than predicting none. A melt compensates each charge and these cells don't, and the errors follow the defect's charge, by about 1 eV for each unit.", "definitions": "A level is the Fermi level at which two relaxed charges are equal in energy, whatever barrier lies between them. A vertical level keeps the atoms of its first charge, and has no attraction between electron and hole. Each method's edges are its own highest filled and lowest empty levels of the same cell with nothing added. They can be tail states, and they and the film's own traps can lie on the miscoordinated atoms that a fast quench leaves. U is the level at which a charge gains an electron less that at which it loses one. A carrier counts as spread if under about half of it lies in a sphere of 15 atoms' volume. So small a cell can't hold a shallow, hydrogen-like state. A state with no unpaired electron is spin-restricted. Each method has its own state of each charge, which is the lowest that it found, except that one with a spread carrier has to be 0.7 eV lower to count. Charges that weren't tried can be lower, as the film itself can trap further carriers. A bond is any contact within 0.45 Å of the covalent radii's sum that no third atom bridges at over 80°. An atom's spin or share is that in its Voronoi cell.", "charges_tried": ["+2", "+1", "0"], "site": "3 of 6", "the_host_cells_atoms_by_number_of_bonds_in_r2scan": {"O": {"3": 5, "4": 50, "5": 7, "6": 1}, "Sr": {"6": 7, "7": 8, "8": 5, "9": 1}, "Ti": {"4": 3, "5": 11, "6": 7}}, "structure_before_relaxing_made_from_the_r2scan_host": {"lattice_angstrom": [[11.276, 0.061, 0.362], [0.058, 11.04, -0.125], [0.376, -0.13, 12.025]], "positions_angstrom": {"O1": [2.14, 9.88, 2.9], "O2": [3.63, 4.56, 11.23], "O3": [3.22, 4.97, 8.41], "O4": [2.1, 11.0, 0.43], "O5": [11.29, 9.67, 11.74], "O6": [5.73, 1.64, 10.66], "O7": [7.1, 1.14, 0.83], "O8": [6.98, 6.11, 3.68], "O9": [2.59, 9.4, 5.46], "O10": [4.28, 10.55, 9.58], "O11": [4.63, 5.08, 3.17], "O12": [5.54, 3.71, 0.81], "O13": [1.53, 6.75, 10.02], "O14": [5.35, 9.68, 12.7], "O15": [8.97, 7.04, 8.96], "O16": [0.37, 9.31, 8.55], "O17": [8.07, 4.92, 1.52], "O18": [10.39, 0.98, 8.86], "O19": [9.94, 7.05, 2.75], "O20": [-0.15, 11.78, 5.2], "O21": [0.63, 2.52, 0.6], "O22": [6.67, 8.73, 8.62], "O23": [0.37, 2.01, 3.26], "O24": [2.42, 8.28, 0.55], "O25": [10.29, 5.78, 11.93], "O26": [4.2, 2.72, 5.02], "O27": [6.93, 2.51, 6.36], "O28": [7.71, 4.92, 7.4], "O29": [10.54, 0.25, 1.98], "O30": [6.43, 3.23, 3.22], "O31": [10.13, 1.13, 11.49], "O32": [0.64, 5.27, 1.4], "O33": [10.93, 3.56, 9.68], "O34": [10.04, 6.41, 5.45], "O35": [6.11, 11.62, 7.82], "O36": [1.06, 6.45, 7.1], "O37": [7.2, 9.19, 2.48], "O38": [3.29, 2.39, 9.82], "O39": [5.06, 2.98, 8.04], "O40": [6.09, 7.84, 5.69], "O41": [0.86, 4.46, 4.18], "O42": [3.58, 0.94, 7.33], "O43": [8.44, 3.21, 11.34], "O44": [5.76, 6.49, 1.13], "O45": [10.09, 4.33, 3.09], "O46": [8.73, 1.11, 3.95], "O47": [5.36, 5.22, 5.94], "O48": [4.18, 8.35, 2.67], "O49": [6.08, 4.64, 9.6], "O50": [1.18, 0.4, 10.26], "O51": [10.3, 9.67, 4.11], "O52": [8.26, 2.51, 8.84], "O53": [4.23, 1.44, 2.59], "O54": [9.02, 9.31, 6.89], "O55": [5.28, 0.24, 5.3], "O56": [1.52, 2.73, 6.12], "O57": [1.11, 7.37, 3.73], "O58": [2.7, 3.57, 2.29], "O59": [9.91, 3.28, 6.23], "O60": [3.58, 7.83, 8.31], "O61": [3.52, 6.88, 4.87], "O62": [9.04, 9.82, 9.95], "O63": [7.53, 8.25, 11.92], "Sr64": [7.97, 4.18, 5.0], "Sr65": [3.69, 2.02, 12.33], "Sr66": [10.15, 5.21, 7.72], "Sr67": [8.67, 10.24, 0.58], "Sr68": [9.08, 2.47, 1.73], "Sr69": [6.44, 10.2, 10.55], "Sr70": [2.88, 4.71, 5.82], "Sr71": [5.87, 6.55, 7.92], "Sr72": [1.45, 1.84, 8.29], "Sr73": [8.78, 0.91, 6.92], "Sr74": [6.44, 11.49, 3.05], "Sr75": [0.22, 8.78, 1.76], "Sr76": [10.63, 7.65, 10.56], "Sr77": [1.16, 4.5, 11.0], "Sr78": [7.72, 5.71, 11.25], "Sr79": [2.66, 0.68, 4.68], "Sr80": [0.17, 8.72, 6.07], "Sr81": [8.3, 8.18, 4.55], "Sr82": [3.26, 5.99, 1.32], "Sr83": [2.47, 9.2, 10.27], "Sr84": [4.75, 9.56, 6.96], "Ti85": [6.33, 5.07, 2.27], "Ti86": [11.11, 6.03, 4.12], "Ti87": [11.38, 2.72, 5.44], "Ti88": [0.38, 0.63, 0.08], "Ti89": [5.36, 6.47, 4.74], "Ti90": [2.29, 6.6, 8.41], "Ti91": [4.55, 3.09, 3.28], "Ti92": [6.87, 2.4, 11.86], "Ti93": [0.91, 3.57, 2.28], "Ti94": [6.06, 8.39, 1.34], "Ti95": [9.81, 5.61, 1.68], "Ti96": [2.75, 8.32, 4.05], "Ti97": [10.36, 0.39, 3.93], "Ti98": [4.26, 4.02, 9.63], "Ti99": [9.67, 2.36, 10.08], "Ti100": [4.56, 1.1, 8.98], "Ti101": [6.92, 3.5, 8.09], "Ti102": [8.45, 8.73, 8.5], "Ti103": [3.23, 9.59, 1.41], "Ti104": [5.26, 1.64, 6.4], "Ti105": [10.87, 10.64, 9.9]}}, "gap_in_hse06_ev": 4.63, "gap_in_r2scan_ev": 3.29, "levels": [{"charges": "+2/+1", "above_valence_edge_in_hse06_ev": 1.48, "below_conduction_edge_in_hse06_ev": 3.15, "above_valence_edge_in_r2scan_ev": 0.53}, {"charges": "+1/0", "above_valence_edge_in_hse06_ev": 1.0, "below_conduction_edge_in_hse06_ev": 3.63, "above_valence_edge_in_r2scan_ev": 0.28}, {"charges": "+2/0", "above_valence_edge_in_hse06_ev": 1.24, "below_conduction_edge_in_hse06_ev": 3.39, "above_valence_edge_in_r2scan_ev": 0.4}], "vertical_levels": [{"from_charge": "+1", "to_charge": "0", "above_valence_edge_in_hse06_ev": 2.63, "below_conduction_edge_in_hse06_ev": 2.0}], "u_by_charge_in_hse06_ev": {"+1": -0.47}, "states_in_hse06": [{"charge": "+2", "unpaired_electrons": 0, "carriers": "bound", "lowest_of_the_charges_tried_at_fermi_levels": "below 1.24 eV", "correction_included_in_hse06_ev": 0.39, "new_bonds_between_anions": ["O22–O35 at 1.46 Å"], "trapped_pairs": [{"what": "two holes, in a new bond", "mainly_on": [{"atom": "O22", "bonds": "O at 1.46, Ti at 1.93, Sr at 2.48, Sr at 2.50, Sr at 2.63 Å"}, {"atom": "O35", "bonds": "O at 1.46, Ti at 2.09, Sr at 2.53, Sr at 2.77, Sr at 3.01 Å"}]}], "other_minima": [{"uncorrected_energy_over_this_in_hse06_ev": 0.09, "unpaired_electrons": 0}], "unpaired_electrons_tried_in_either_method": [0], "starts": {"HSE06": 2, "r²SCAN": 11}, "largest_force_ev_per_angstrom": 0.029, "relaxed_positions_of_atoms_that_moved_over_0.15_angstrom": {"O15": [8.78, 7.22, 8.85], "O22": [6.55, 8.94, 8.54], "O27": [6.86, 2.41, 6.48], "O35": [6.89, 10.32, 8.2], "O39": [5.16, 2.7, 8.24], "O42": [3.72, 0.9, 7.42], "O52": [8.19, 2.36, 8.87], "O54": [9.17, 9.36, 6.87], "O55": [5.32, 0.34, 5.43], "Sr70": [2.79, 4.82, 5.74], "Sr71": [6.11, 6.58, 7.92], "Sr79": [2.56, 0.68, 4.52], "Sr84": [4.6, 9.51, 6.87], "Ti100": [4.35, 1.18, 9.2], "Ti102": [8.47, 8.97, 8.43], "Ti104": [5.07, 1.82, 6.33]}}, {"charge": "+1", "unpaired_electrons": 1, "carriers": "bound", "correction_included_in_hse06_ev": 0.1, "atoms_with_most_spin": [{"atom": "O35", "spin": 0.88, "bonds": "Ti at 2.04, Ti at 2.46, Sr at 2.87, Sr at 2.87, Sr at 2.91 Å"}], "other_minima": [{"uncorrected_energy_over_this_in_hse06_ev": 0.24, "unpaired_electrons": 1}, {"uncorrected_energy_over_this_in_hse06_ev": 0.57, "unpaired_electrons": 1}, {"uncorrected_energy_over_this_in_hse06_ev": 2.03, "unpaired_electrons": 1}], "unpaired_electrons_tried_in_either_method": [1], "starts": {"HSE06": 7, "r²SCAN": 10}, "largest_force_ev_per_angstrom": 0.036, "relaxed_positions_of_atoms_that_moved_over_0.15_angstrom": {"O35": [6.31, 11.59, 8.07], "O39": [5.14, 2.83, 8.16], "Ti104": [5.15, 1.75, 6.35]}}, {"charge": "0", "unpaired_electrons": 0, "lowest_of_the_charges_tried_at_fermi_levels": "above 1.24 eV", "unpaired_electrons_tried_in_either_method": [0], "starts": {"HSE06": 2, "r²SCAN": 3}, "largest_force_ev_per_angstrom": 0.041}]}